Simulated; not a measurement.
{"formula": "Ba2NbO4", "space_group": "I4/mmm", "property": "surface energy and work function", "of": {"face": "(1 0 3)", "termination": "half a plane of O, with O at 0.11 Å and Ba at 1.33 Å beneath it as cut"}, "method": {"name": "r²SCAN on a slab", "program": "dft", "known_error": "In our r²SCAN tests on four faces of Fe and Ni, work functions were 0.25 to 1.0 eV too low, and Fe's mean surface energy matched measurement; other magnets' are untested."}, "notes": ["Those differ slightly, which adds to the error of any difference between the runs, and can by itself fail a check.", "The slab was started in the crystal's magnetic order, and no other was tried at the face.", "The surface stress is rough: in our test on one face of a metal, it went from 0.8 to 1.9 N/m with the mesh and the thickness.", "The cut leaves half of one plane on each side, and a face that ends in a whole plane can have very different values.", "The cut breaks 26.8 Ba–O (2.68 to 2.90 Å) and 2.7 Nb–O (2.05 Å) bonds per nm², for the two new faces together.", "The slab is bare and stoichiometric. A learned potential (PET-OMat) chose its cut and starting positions, from which r²SCAN relaxed it. A reconstruction may have been missed, and no other thickness was tried.", "The remaining notes are on the crystal's structure and ground state.", "Without a U, r²SCAN can turn an insulating oxide or halide with moments into a metal.", "r²SCAN can give a metal moments that are too large, or that the real one lacks, and can choose the wrong order."], "structure": {"cell": {"a": 4.094, "c": 13.45}, "sites": [["Ba", "4e", 0, 0, 0.3535], ["Nb", "2a", 0, 0, 0], ["O", "4c", 0, 0.5, 0], ["O", "4e", 0, 0, 0.1543]], "relaxed_in": "r²SCAN", "starting_structure": "a calculated one from the Alexandria database", "slab": {"atoms": 56, "thickness_A": 12.1, "surface_cell": {"a": 4.09, "b": 18.21, "gamma": 90.0}}}, "values": {"surface_energy_J_per_m2": 0.97, "work_function_eV": 3.19, "tensile_surface_stress_averaged_over_directions_N_per_m": -0.7, "outer_atoms_move_out_from_slab_middle_A": {"O": -0.28}}, "ground_state": {"method": "r²SCAN", "program": "dft", "energy_above_hull_meV_per_atom": 6, "magnetic_order": "antiferromagnetic"}, "notes_on_the_results": {"notes": ["Another cut of this face gives 1.0 J/m², as the mean of its two sides."]}, "run_times": {"this_property": ["The learned potential PET-OMat, first guess at the structure, which DFT may not use (14 atoms): 10 s on 4 vCPUs (AMD EPYC).", "The learned potential PET-OMat, screening and relaxations of candidate slabs, 3 runs (at most 96 atoms): from 1.7 min (1 face) to 5.7 min (13 faces) on 16 vCPUs (AMD EPYC), summing to 9.3 min.", "r²SCAN relaxation in a fixed cell, 2 runs (14 atoms, 81 k-points, spin-polarised, cell with vacuum): 7.9 min (6 steps) and 13 min (7 steps) on 4 vCPUs.", "r²SCAN single point (14 atoms, 196 k-points, spin-polarised, cell with vacuum): 21 min on 4 vCPUs (Intel Xeon Platinum 8259CL).", "r²SCAN single point (14 atoms, 980 k-points, spin-polarised): 25 s on 4 vCPUs (AMD EPYC 9R45).", "r²SCAN relaxation in a fixed cell, 3 runs (spin-polarised, cell with vacuum): from 3.2 min (42 atoms, 27 k-points, 8 steps) to 20 min (56 atoms, 18 k-points, 7 steps) on 16 vCPUs, summing to 33 min.", "r²SCAN relaxation in a fixed cell (42 atoms, 27 k-points, spin-polarised, cell with vacuum, 7 steps): 9 s on one H100 GPU.", "r²SCAN single point, 6 runs (spin-polarised): from 30 s (14 atoms, 952 k-points) to 13 min (56 atoms, 42 k-points, cell with vacuum) on 16 vCPUs, summing to 30 min.", "Together these used 22 vCPU-hours and 9 s of an H100.", "These runs were for 5 cuts of its faces together."]}}